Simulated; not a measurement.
{"formula": "TiBe2", "space_group": "Fd-3m", "property": "phonon-limited electrical resistivity", "method": {"name": "Harmonic phonons and their coupling to each spin's electrons by linear response in PBEsol, without spin–orbit coupling, and then the Boltzmann equation with the spins held in the ground state's order, whose result our own script scales to the converged plasma energies", "program": "dft", "known_error": "It leaves out magnons and disorder of the spins, and in our tests it gave 0.24 to 0.79 times the measured resistivities of seven magnets that are ordered at 300 K, and Fe's current a polarisation of 21%, against 77% measured in a film (arXiv:2412.20531)."}, "notes": ["The mesh of phonons stands for a supercell 14 Å wide.", "The current is shared between the spins by Ziman's formula, as if only phonons scattered, and no collision flipped a spin.", "Magnons and disorder of the spins are left out. They add to the resistivity and mix the two spins' currents, the more so the nearer the ordering temperature is, which isn't calculated here.", "A magnet's phonons are interpolated plainly, with no correction from the mesh for the Fermi surface, which can put λ a fifth or more off.", "These numbers are for spins that are held in order, which can itself make directions differ. If the real crystal orders only below 300 K, or not at all, then at 300 K its current isn't polarised, and any disordered moments may scatter more than the phonons do.", "It's in PBEsol since we don't run r²SCAN's linear response on magnets.", "The remaining notes are on the crystal's structure and ground state.", "r²SCAN can give a metal moments that are too large, or that the real one lacks, and can choose the wrong order."], "caution": "Some of these results are doubtful; see the notes after them.", "structure": {"origin_choice": 2, "cell": {"a": 6.432}, "sites": [["Ti", "8a", 0.125, 0.125, 0.125], ["Be", "16d", 0.5, 0.5, 0.5]], "relaxed_in": "r²SCAN", "starting_structure": "a calculated one from the Materials Project"}, "values": {"resistivity_300K_microohm_cm": 36, "current_weighted_mean_free_path_300K_nm": 5.0, "currents_spin_polarisation_towards_the_majority_percent": -10, "carriers_by_spin": {"majority": {"plasma_energy_eV": 2.3, "states_at_fermi_level_per_eV_per_atom": 0.26, "electron_phonon_coupling_lambda": 0.39, "transport_electron_phonon_coupling": 0.43}, "minority": {"plasma_energy_eV": 2.4, "states_at_fermi_level_per_eV_per_atom": 0.21, "electron_phonon_coupling_lambda": 0.38, "transport_electron_phonon_coupling": 0.4}}}, "ground_state": {"method": "r²SCAN", "program": "dft", "energy_above_hull_meV_per_atom": 0, "magnetic_order": "ferromagnetic"}, "notes_on_the_results": {"notes": ["The values aren't for the structure given, but for the one to which it relaxes again in PBEsol, where its volume is 2.4% smaller. The moments within its atoms' spheres are 15% below the ground state's, and its net moment is 1.07 μB per formula unit, against the ground state's 1.25.", "Any mean free path isn't scaled to the converged plasma energies, and its convergence wasn't checked. With an eighth of the points on the mesh for the Fermi surface, the resistivity differs by 2%. For any spin that carries much of the current, the full mesh's density of states is within 3% of the converged one. The phonons' own mesh wasn't refined. The phonons were calculated directly at none of the wavevectors that would double the primitive cell, so an instability there could be missed."]}, "run_times": {"this_property": ["PBEsol single point, 2 runs (6 atoms, spin-polarised): 4 s (5×5×5 k-mesh) and 6 s (11×11×11 k-mesh) on 4 vCPUs (Intel Xeon).", "PBEsol relaxation (6 atoms, 8×8×8 k-mesh, spin-polarised, 4 steps): 7 s on 4 vCPUs (Intel Xeon).", "PBEsol DFPT electron–phonon coupling with its ground state and Boltzmann resistivity (6 atoms, 9×9×9 k-mesh, 3×3×3 q-mesh, 26×26×26 fine k- and q-mesh, spin-polarised): 8.3 min on 16 vCPUs (Intel Xeon).", "Together these used 2.2 vCPU-hours."]}}